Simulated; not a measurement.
{"material": "amorphous Zn₅₅Sn₄₅ oxide", "family": "amorphous oxide semiconductors", "design": {"base": "Zn", "second": "Sn", "second_percent": 45, "third": null, "third_percent": 0, "fourth": null, "fourth_percent": 0}, "nominal_atomic_percent": {"O": 59.18, "Sn": 18.37, "Zn": 22.45}, "method": "One cell of this glass, which learned potentials quenched from the melt and DFT then relaxed. One cell's values scatter about the glass's. Springs kept the hot anions from pairing. So fast a quench leaves more disorder than a real glass has, and the composition may really crystallise or unmix. VASP then calculated the cells in r²SCAN+rVV10 at one k-point, without spin. A cell counts as relaxed if no force is over 0.15 eV/Å. A learned potential proposes how the ions follow a strain or a field, and directions in which it slides are pinned. That can leave one cell's modulus a fifth too high. The moduli are Voigt's averages, an upper bound. Neighbours are counted within 1.32 times the cation's usual distance to its three nearest anions, and their means are over the cations. The mean bond length averages each kind of bond's median. The formation energy is from the elements' crystals and molecules, whose runs had their own cutoff and k-meshes, with no correction. The electrons' responses are plain r²SCAN's. ε∞ is from our DFT code, by perturbation theory on a 3×3×3 mesh, with the cells as VASP had relaxed them. The ions' part of κ is VASP's, with Born charges from a finite field at one k-point. The spectrum is VASP's, of independent electrons on a 3×3×3 mesh, with the empty bands raised by HSE06's shift. Tauc's line is fitted where α is 30,000 to 200,000 per cm, and no gap is given where it ends well below the cells' lowest transitions. The index is at 633 nm, from our DFT code's ε∞, with that spectrum's dispersion.", "check_against_measurements": {"summary": "Against measurements on dense films and bulk glasses of oxides and oxynitrides, this method's mean error, and its root-mean-square error in a change, were: density 1% low and 5% (45 cases); Young's modulus 18% low and 21% (29 cases); index 1% high and 3% (34 cases); dielectric constant κ 3% low and 37% (76 cases); Tauc gap 13% low and 23% (31 cases, and 1 with no value). Over amorphous materials of all sorts, they were 1% high and 2% for 50 bond lengths, and 1% high and 13% for 53 coordination numbers. No formation energy or thermal conductivity was compared. Those cases had ε∞ from VASP's finite field at one k-point, so the index and κ with our DFT code's ε∞ haven't been compared with measurements.", "properties": {"density": {"bar": "met", "least_change_taken_as_resolved": "12%"}, "Young's modulus": {"bar": "missed, with an error in a change of 21% (23% among films), against a bar of 11% and 64% for predicting no change", "least_change_taken_as_resolved": "26%"}, "refractive index": {"bar": "missed, with an error in a change of 4.1% among films, against a bar of 3.5% and 19% for predicting no change", "least_change_taken_as_resolved": "7%"}, "dielectric constant κ": {"bar": "missed, with an error in a change of 37% (45% among films), against a bar of 15% and 90% for predicting no change", "least_change_taken_as_resolved": "57%"}, "mean bond length": {"bar": "missed, with an error in a change of 2.7% among films, against a bar of 2% and 22% for predicting no change", "least_change_taken_as_resolved": "4%"}, "mean coordination number": {"bar": "missed, with an error in a change of 13% (15% among films), against a bar of 10% and 69% for predicting no change", "least_change_taken_as_resolved": "17%"}}}, "atoms_in_the_cell": {"O": 58, "Sn": 18, "Zn": 22}, "density_g_per_cm3": 6.338, "youngs_modulus_gpa": 114.718, "mean_coordination": 5.125, "mean_bond_length_angstrom": 2.043, "formation_energy_ev_per_atom": -1.68, "static_dielectric_constant": 15.212, "refractive_index": 2.18, "bulk_modulus_gpa": 119.041, "shear_modulus_gpa": 42.825, "electronic_dielectric_constant": 4.444, "hse06_gap_between_levels_at_gamma_ev": 1.933, "failures": [], "structure_from_the_learned_potential": {"cubic_cell_side_angstrom": 10.583, "positions_angstrom": {"O": [[7.733, 6.137, 5.353], [6.456, 0.397, 3.674], [8.076, 1.582, 0.779], [7.397, 7.94, 3.413], [3.682, 9.433, 6.617], [7.722, 2.294, 8.684], [1.966, 9.195, 3.154], [6.026, 4.32, 0.173], [9.393, 10.152, 2.91], [8.778, 2.423, 2.875], [5.035, 7.263, 1.151], [8.606, 3.051, 5.43], [3.796, 0.973, 4.193], [4.229, 3.294, 8.172], [7.165, 9.678, 0.678], [0.314, 1.977, 0.322], [8.165, 7.118, 10.471], [4.174, 9.136, 9.632], [3.337, 1.745, 1.18], [1.154, 8.936, 8.483], [5.865, 2.872, 2.501], [0.19, 2.188, 8.157], [0.841, 0.359, 5.65], [10.367, 5.452, 4.634], [6.043, 7.208, 8.707], [1.632, 7.0, 6.29], [10.039, 8.193, 5.077], [6.607, 9.734, 8.642], [3.339, 4.48, 1.833], [0.242, 6.648, 10.037], [9.266, 5.039, 7.917], [8.517, 5.072, 2.591], [2.406, 0.865, 9.109], [1.83, 4.575, 7.371], [0.934, 2.002, 2.901], [10.172, 7.195, 2.29], [9.098, 10.42, 8.775], [2.984, 3.698, 4.577], [4.555, 8.434, 4.13], [8.841, 4.173, 0.123], [2.356, 6.349, 3.947], [4.651, 6.372, 6.089], [2.772, 1.736, 6.62], [6.487, 4.756, 7.82], [1.959, 3.851, 9.949], [0.631, 3.142, 5.242], [0.528, 4.521, 1.94], [5.728, 3.291, 5.114], [8.947, 7.952, 7.791], [5.979, 0.94, 6.426], [3.432, 6.199, 9.325], [10.48, 9.909, 0.434], [6.424, 8.731, 6.086], [5.563, 1.418, 9.957], [5.512, 5.821, 3.341], [4.514, 10.066, 1.551], [2.306, 7.582, 1.082], [8.632, 0.383, 5.859]], "Sn": [[7.457, 0.563, 9.79], [2.048, 1.71, 4.678], [9.563, 5.89, 0.839], [9.993, 3.735, 3.68], [9.862, 1.009, 1.678], [4.659, 4.131, 3.556], [3.716, 8.419, 2.316], [1.683, 5.088, 5.459], [2.196, 2.786, 8.256], [1.834, 3.039, 1.195], [3.897, 0.387, 10.4], [8.98, 6.839, 3.938], [7.931, 9.567, 7.141], [6.047, 7.105, 4.78], [6.012, 3.268, 9.047], [7.12, 1.75, 4.984], [7.474, 3.488, 1.476], [6.292, 8.104, 10.451]], "Zn": [[4.853, 1.132, 2.582], [0.688, 8.76, 1.726], [7.914, 6.285, 8.558], [2.544, 7.979, 9.635], [1.924, 5.926, 2.132], [10.013, 1.866, 6.419], [7.464, 9.694, 2.63], [3.365, 7.731, 5.793], [5.073, 8.791, 7.796], [9.404, 3.426, 8.95], [4.962, 10.213, 5.211], [1.526, 5.572, 9.058], [4.776, 5.8, 7.919], [4.618, 2.359, 6.424], [10.012, 10.092, 4.681], [0.123, 7.741, 7.121], [4.358, 5.508, 0.411], [9.842, 8.514, 9.627], [0.354, 0.524, 9.412], [1.25, 7.92, 4.378], [2.103, 10.314, 7.28], [7.999, 4.599, 6.493]]}}, "structure_relaxed_by_dft": {"cubic_cell_side_angstrom": 10.566, "positions_angstrom": {"O": [[7.717, 6.123, 5.353], [6.452, 0.392, 3.675], [8.055, 1.574, 0.783], [7.38, 7.921, 3.407], [3.681, 9.426, 6.608], [7.724, 2.293, 8.668], [1.964, 9.204, 3.158], [6.02, 4.322, 0.172], [9.378, 10.126, 2.901], [8.76, 2.409, 2.88], [5.021, 7.244, 1.157], [8.605, 3.053, 5.422], [3.798, 0.975, 4.186], [4.23, 3.308, 8.161], [7.159, 9.659, 0.67], [0.295, 1.991, 0.315], [8.137, 7.094, 10.462], [4.172, 9.122, 9.622], [3.316, 1.734, 1.175], [1.142, 8.922, 8.467], [5.846, 2.863, 2.482], [0.203, 2.183, 8.141], [0.846, 0.347, 5.645], [10.347, 5.448, 4.647], [6.019, 7.194, 8.688], [1.631, 6.996, 6.284], [10.009, 8.185, 5.084], [6.596, 9.722, 8.621], [3.328, 4.467, 1.826], [0.235, 6.64, 10.035], [9.288, 5.043, 7.908], [8.487, 5.058, 2.606], [2.405, 0.863, 9.096], [1.836, 4.571, 7.355], [0.935, 1.974, 2.89], [10.146, 7.188, 2.295], [9.091, 10.406, 8.752], [2.978, 3.697, 4.561], [4.547, 8.421, 4.129], [8.83, 4.162, 0.127], [2.352, 6.352, 3.932], [4.623, 6.331, 6.06], [2.773, 1.737, 6.604], [6.5, 4.756, 7.81], [1.95, 3.848, 9.935], [0.634, 3.134, 5.226], [0.516, 4.512, 1.955], [5.733, 3.289, 5.1], [8.917, 7.923, 7.789], [5.986, 0.949, 6.426], [3.412, 6.189, 9.308], [10.465, 9.899, 0.434], [6.414, 8.711, 6.07], [5.556, 1.418, 9.932], [5.51, 5.812, 3.323], [4.516, 10.045, 1.545], [2.293, 7.58, 1.081], [8.623, 0.387, 5.852]], "Sn": [[7.451, 0.56, 9.768], [2.047, 1.704, 4.665], [9.535, 5.884, 0.846], [9.966, 3.732, 3.688], [9.849, 1.006, 1.676], [4.655, 4.125, 3.548], [3.71, 8.404, 2.317], [1.69, 5.09, 5.448], [2.203, 2.784, 8.243], [1.821, 3.036, 1.197], [3.896, 0.39, 10.381], [8.964, 6.829, 3.943], [7.924, 9.542, 7.125], [6.033, 7.086, 4.774], [6.015, 3.266, 9.033], [7.121, 1.751, 4.972], [7.461, 3.482, 1.478], [6.272, 8.084, 10.437]], "Zn": [[4.846, 1.126, 2.571], [0.679, 8.752, 1.734], [7.895, 6.265, 8.544], [2.538, 7.975, 9.608], [1.918, 5.92, 2.117], [10.001, 1.855, 6.416], [7.446, 9.672, 2.62], [3.358, 7.733, 5.778], [5.062, 8.779, 7.783], [9.411, 3.42, 8.939], [4.97, 10.198, 5.198], [1.504, 5.564, 9.041], [4.751, 5.774, 7.897], [4.617, 2.361, 6.413], [9.996, 10.085, 4.67], [0.109, 7.72, 7.108], [4.342, 5.497, 0.402], [9.839, 8.495, 9.609], [0.358, 0.521, 9.393], [1.245, 7.926, 4.377], [2.098, 10.3, 7.262], [8.01, 4.593, 6.493]]}}, "run_times": ["r²SCAN response to a field in our DFT code, 4 runs (98 atoms): 26 to 29 s each on one H100."]}